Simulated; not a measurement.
{"formula": "CaSnSiO5", "space_group": "C2/c", "property": "the elastic constants, and the bulk, shear and Young's moduli", "method": {"name": "small strains, starting from the crystal as relaxed in vdW-DF2", "program": "VASP 6.6.1", "run_in": "vdW-DF2", "as_run": ["VASP strained the relaxed crystal, in vdW-DF2."], "in_general": "The cell is strained slightly along each independent direction, its atoms are relaxed, and the elastic constants are read from the stresses, in the ground state's own method and magnetic order. The moduli are Hill's means for a dense polycrystal at 0 K. They say how a perfect crystal gives at first, and nothing of when it yields or breaks. Our DFT code, VASP or ABINIT gives the forces and stresses, and our own scripts fit the constants to them. Outside our DFT code they also relax the atoms, and they correct VASP's stress for its cutoff."}, "notes": ["VASP strained the relaxed crystal, in vdW-DF2."], "caution": "Some of these results are doubtful; see the notes after them.", "structure": {"cell": {"a": 6.845, "b": 9.109, "c": 7.318, "beta": 113.57}, "sites": [["Ca", "4e", 0, 0.337, 0.25], ["Sn", "4a", 0, 0, 0], ["Si", "4e", 0, 0.6804, 0.25], ["O", "4e", 0, 0.0895, 0.25], ["O", "8f", 0.1101, 0.215, 0.6296], ["O", "8f", 0.1725, 0.4343, 0.912]], "relaxed_in": "vdW-DF2", "starting_structure": "a measured one from the Crystallography Open Database"}, "values": {"bulk_modulus_in_GPa": null, "shear_modulus_in_GPa": null, "Young's_modulus_in_GPa": null}, "notes_on_the_results": {"notes": ["Stiffness: a strain of about 1% moves atoms by up to 0.17 Å, too far for the stresses to be taken as linear in it, so there are no reliable elastic constants. The crystal is very soft along that motion, or unstable. Atoms of the site Ca move furthest, one of them roughly along c, under the strain ε₅ = −1.5%, ε₆ = +1.5% (x along a and y in the plane of a and b).", "A linear fit to the stresses all the same gives, in GPa, C₁₁ = 158, C₁₂ = 64.0, C₁₃ = 55.3, C₂₂ = 275, C₂₃ = 76.3, C₃₃ = 183, C₄₄ = 35.8, C₅₅ = 72.8, C₆₆ = 23.7, C₁₅ = 31.9, C₂₅ = 3.9, C₃₅ = −12.5, C₄₆ = 23.4 (atoms relaxed under strains of about 1%, x along a and y in the plane of a and b). Hill's mean of those gives a bulk modulus of 107 GPa and a shear modulus of 37.3 GPa. These numbers may be far off, and don't count as results."]}, "run_times": {"this_calculation": ["The learned potential PET-OMat, finite-difference Hessian to precondition DFT's relaxation, 8 runs (16 atoms): 11 to 13 s each on 4 vCPUs (AMD EPYC), summing to 95 s.", "VASP, vdW-DF2 relaxation in a fixed cell for the elastic constants, 8 runs (16 atoms, 100 k-points): from 2.6 min (3 steps) to 11 min (6 steps) on 32 vCPUs, summing to 47 min.", "Together these used 25 vCPU-hours."]}}